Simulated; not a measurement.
{"formula": "YNbO2(TeO3)2", "space_group": "Cmce", "property": "electric field gradients and quadrupole couplings", "method": {"name": "r²SCAN", "program": "dft", "known_error": "In our tests on 74 crystals, 83 quadrupole couplings of various elements lay typically 10% from the measured ones, and within 25% four times in five, though small ones can be far off."}, "notes": ["The gradients are for atoms at rest. Vzz is the tensor's principal value of largest size. A coupling is the size of eQVzz/h, for the isotope's tabulated quadrupole moment Q (Stone, IAEA, INDC(NDS)-0833, 2021). A site's number counts its element's sites in the structure's order.", "Spin–orbit coupling is left out, which can move the gradients at and beside Te. In our tests it moved some heavy elements' by next to nothing, and Bi's in Bi₂Se₃ by over half.", "The remaining notes are on the crystal's structure and ground state.", "The gap in r²SCAN is typically 20 to 30% too narrow, by our tests."], "caution": "Some of these results are doubtful; see the notes after them.", "values": {"sites": {"Y": {"Vzz_1e21_V_per_m2": 2.85, "asymmetry": 0.91}, "Nb": {"Vzz_1e21_V_per_m2": 9.71, "asymmetry": 0.56, "Vzz_axis": "at 90° to its shortest bond (to O)", "isotope": "93Nb", "quadrupole_coupling_size_MHz": 75.2, "highest_NQR_line_MHz": 12.2}, "Te1": {"Vzz_1e21_V_per_m2": -48.4, "asymmetry": 0.16}, "Te2": {"Vzz_1e21_V_per_m2": -50.8, "asymmetry": 0.17}, "O1": {"Vzz_1e21_V_per_m2": 1.99, "asymmetry": 0.5, "isotope": "17O", "quadrupole_coupling_size_MHz": 1.23, "highest_NQR_line_MHz": 0.353}, "O2": {"Vzz_1e21_V_per_m2": 10.8, "asymmetry": 0.12, "isotope": "17O", "quadrupole_coupling_size_MHz": 6.67, "highest_NQR_line_MHz": 1.99}, "O3": {"Vzz_1e21_V_per_m2": -3.54, "asymmetry": 0.37, "isotope": "17O", "quadrupole_coupling_size_MHz": 2.19, "highest_NQR_line_MHz": 0.64}, "O4": {"Vzz_1e21_V_per_m2": 11.6, "asymmetry": 0.18, "isotope": "17O", "quadrupole_coupling_size_MHz": 7.16, "highest_NQR_line_MHz": 2.14}, "O5": {"Vzz_1e21_V_per_m2": 9.56, "asymmetry": 0.25, "isotope": "17O", "quadrupole_coupling_size_MHz": 5.92, "highest_NQR_line_MHz": 1.75}, "O6": {"Vzz_1e21_V_per_m2": 9.45, "asymmetry": 0.17, "isotope": "17O", "quadrupole_coupling_size_MHz": 5.85, "highest_NQR_line_MHz": 1.75}}}, "structure": {"cell": {"a": 7.616, "b": 8.015, "c": 21.968}, "sites": [["Y", "8d", 0.2476, 0, 0], ["Nb", "8e", 0.25, 0.0043, 0.25], ["Te", "8f", 0, 0.1781, 0.1307], ["Te", "8f", 0, 0.1922, 0.3936], ["O", "8e", 0.25, 0.2793, 0.25], ["O", "8f", 0, 0.0153, 0.5645], ["O", "8f", 0, 0.0289, 0.2703], ["O", "8f", 0, 0.0707, 0.0555], ["O", "16g", 0.1858, 0.0403, 0.1605], ["O", "16g", 0.1902, 0.2424, 0.9432]], "relaxed_in": "r²SCAN", "starting_structure": "a calculated one from the Materials Project"}, "ground_state": {"method": "r²SCAN", "program": "dft", "energy_above_hull_meV_per_atom": 0, "magnetic_order": "none"}, "notes_on_the_results": {"notes": ["By Löwdin's projections, Nb's d orbitals hold 3.03 electrons, and dxy + dx²−y² − (dxz + dyz)/2 − dz² is +0.13, with z along the axis of Vzz. These counts move charge from anions to cations, so they compare only between sites with like neighbours, and to about 0.03 electron. A positive imbalance makes Vzz more positive, but uneven p orbitals, which aren't counted, often outweigh it.", "Where the asymmetry is near 1, Vzz's sign and axis say little."]}, "run_times": {"this_property": ["r²SCAN single point with electric field gradients (48 atoms, 64 k-points): 25 s on 16 vCPUs (AMD EPYC).", "r²SCAN single point (48 atoms, 64 k-points): 38 s on 16 vCPUs (AMD EPYC).", "Together these used 17 vCPU-minutes."]}}